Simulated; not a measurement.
{"material": "amorphous SiO₂/largely crystalline HfO₂ with an oxide layer of 75% V and 25% Lu", "family": "dipole layers between amorphous silica and largely crystalline hafnia", "design": {"dopant": "Lu", "codopant": "V", "share": 75}, "added_cations_1e14_per_cm2": {"Lu": 1.81, "V": 5.44}, "method": "Learned potentials made this structure. NEP89 quenched the two films, and PET-MAD relaxed them, and then, with every mass set to 25 u, melted the middle of the stack at 5000 K, held it at 3200 K for 4.5 ps, cooled it to 1400 K in 9 ps and then to 100 K, and relaxed it. r²SCAN at 500 eV (PAW, Γ point, dipole correction) then relaxed it for up to 12 steps, towards 0.12 eV/Å. Atoms tagged 0 stayed where the potentials put them, and those tagged 2 moved as one body. The undoped stacks' and crystalline oxides' values were calculated beforehand in the DFT code, with the same PAW files. A threshold shift is the vacuum step of a blank, which is the same stack with a layer of HfO₂, less this stack's.", "check_against_measurements": "This method missed its check: for six elements, differences between mean shifts were 0.32 V off, where 0.25 was allowed and predicting no change gives 0.44. That supports a large change's direction, and not its size. The other quantities are unchecked. No measured shift was compared for Lu. No measured shift was compared for V.", "limits": "There is no silicon channel, gate metal or fixed charge, and the layer was put at the interface by hand. The potentials have no explicit long-range electrostatics. PET-MAD's energies favour large dipoles more than r²SCAN's do, so it probably exaggerates differences between layers. The slab's free faces can set its gap. The melt's height is fixed by an assumed volume for each oxide, which the added thickness mostly repeats.", "note": "This is one small glass. Its step scatters from glass to glass by 0.6 to 1.2 V, depending on the layer, so only the mean of many is a prediction. A state's shares are as the DFT code divides it among the atoms, and another division would give other shares.", "zero_of_the_shifts": "The blank only adds HfO₂ to HfO₂, which should shift nothing, yet its vacuum step lies 0.26 ± 0.05 V from that of the stack with no layer, for an unknown cause. So the zero of these shifts is unsure by about that much, and those from the blank were mostly more negative than the measured ones. This layer's mean shift is negative from the blank and positive from the stack with no layer, so the calculation doesn't show which way it moves a threshold.", "threshold_shift_of_all_cells_V": {"mean": -0.112, "standard_error": 0.066, "cells": 127, "mean_from_the_stack_with_no_layer": 0.15}, "r2SCAN": {"vacuum_step_hafnia_less_silica_eV": -1.655, "slab_gap_eV": 2.398, "highest_filled_state_shares": {"Si": 0.0, "O": 0.87, "Hf": 0.03, "V": 0.01, "Lu": 0.1}, "lowest_empty_state_shares": {"Si": 0.0, "O": 0.19, "Hf": 0.03, "V": 0.77, "Lu": 0.0}, "threshold_shift_V": 0.175, "largest_force_left_eV_per_angstrom": 0.094, "dopants": {"Lu": {"effective_coordination_number": 6.54, "oxygen_bond_angstrom": 2.256, "share_of_its_oxygens_on_Si": 0.0, "share_of_its_oxygens_on_Hf": 0.79}, "V": {"effective_coordination_number": 3.7, "oxygen_bond_angstrom": 1.712, "share_of_its_oxygens_on_Si": 0.2, "share_of_its_oxygens_on_Hf": 0.52}}, "Si_O_Si_bridges": 45, "oxygens_on_one_Si": 6, "O_O_bonds": 0}, "structure_from_the_learned_potentials": {"cell_angstrom": [10.5, 10.5, 30.0], "elements": "Si O Si O O O O O O Si O O Si O O O Si O O O Si O O O Si O O O O O Si O Si Si Si Si Si Si O O O O O Si Si O O O Si O O Si O Si Si O O Si O Si O O O O Si O O O O O Si O O Hf O O O O O O O O Hf Hf O Hf O O Hf O O O O O O O O O Hf Hf Hf Hf Hf Hf Hf O Hf O O O O O Hf Hf Hf Hf O O O Hf O O O Hf O O O Hf O O O O O Hf Hf O O O O Hf O Hf O O V V O O Lu O V O V O O O O O O O O O V O V O Lu O O O", "tags": "00101001100001000111111100000101000011100011011011010110011001000110111021122122111211212121211222121211122111121121221122221122221212211212122111111111111111111111111111", "positions_angstrom": [[4.132, 8.754, 6.048], [2.688, 8.373, 5.346], [9.452, 10.498, 13.408], [7.721, 10.191, 6.409], [0.347, 0.464, 14.126], [3.812, 10.216, 6.656], [1.936, 1.716, 6.166], [3.815, 3.523, 9.931], [5.272, 0.958, 13.225], [5.612, 3.394, 6.76], [0.353, 2.418, 8.256], [10.269, 0.332, 6.762], [8.254, 7.881, 8.583], [9.168, 2.94, 10.391], [8.756, 3.938, 8.018], [3.432, 5.638, 8.466], [9.342, 2.672, 8.85], [1.86, 2.252, 10.892], [4.663, 9.254, 11.897], [5.922, 3.59, 11.311], [4.176, 0.246, 12.194], [5.97, 5.515, 9.623], [7.98, 2.981, 12.746], [1.533, 6.286, 10.212], [0.407, 1.832, 6.718], [3.043, 1.366, 8.436], [9.001, 9.326, 8.566], [4.945, 4.82, 6.336], [0.233, 7.231, 5.668], [9.628, 8.939, 13.063], [9.237, 6.753, 6.106], [3.586, 7.86, 9.877], [8.638, 3.799, 6.392], [2.546, 6.866, 9.091], [3.883, 5.871, 6.911], [1.753, 7.31, 6.193], [1.77, 6.093, 11.832], [6.927, 4.18, 12.47], [4.17, 1.061, 10.799], [9.83, 2.774, 5.891], [2.514, 5.866, 6.016], [5.71, 3.415, 8.364], [0.048, 3.229, 12.533], [1.635, 3.096, 12.292], [7.04, 8.724, 6.19], [6.406, 4.602, 13.955], [0.518, 7.476, 15.127], [8.46, 1.379, 8.372], [5.353, 4.019, 9.822], [9.348, 0.88, 12.044], [4.424, 7.41, 6.936], [6.77, 6.386, 10.737], [5.634, 8.903, 5.386], [4.17, 7.812, 11.405], [9.271, 2.486, 11.928], [9.16, 6.843, 7.729], [8.917, 5.226, 5.678], [3.186, 2.032, 9.945], [7.831, 7.394, 10.049], [3.354, 1.25, 6.867], [6.888, 8.104, 7.712], [0.362, 6.384, 12.564], [7.098, 3.296, 6.095], [4.581, 2.198, 6.356], [8.854, 0.055, 7.522], [2.662, 0.037, 12.739], [8.699, 4.531, 15.743], [1.863, 7.658, 7.813], [7.628, 5.464, 11.756], [5.567, 7.024, 11.586], [1.956, 0.756, 14.021], [8.114, 7.74, 5.443], [9.112, 1.517, 24.6], [6.629, 1.574, 19.361], [5.361, 8.657, 17.381], [6.303, 1.514, 24.65], [9.113, 5.019, 24.597], [7.985, 8.449, 20.838], [1.373, 3.266, 22.838], [3.868, 8.515, 24.601], [5.312, 1.49, 20.905], [5.519, 0.131, 15.753], [1.479, 8.355, 18.898], [10.407, 10.264, 24.226], [6.507, 4.817, 16.997], [6.741, 4.863, 19.182], [3.863, 1.522, 24.596], [7.976, 5.095, 20.914], [7.74, 1.516, 23.127], [7.948, 1.403, 20.97], [3.904, 6.765, 22.641], [4.963, 0.466, 18.624], [9.119, 8.518, 24.6], [8.061, 6.599, 18.817], [0.257, 6.565, 18.62], [3.86, 5.019, 24.601], [6.302, 5.015, 24.651], [3.898, 3.273, 22.641], [3.689, 10.408, 17.025], [5.157, 6.766, 24.226], [6.84, 8.314, 18.859], [2.492, 5.017, 23.125], [1.462, 4.981, 19.253], [9.363, 6.737, 20.458], [4.169, 6.803, 20.558], [6.623, 3.266, 22.837], [10.41, 6.766, 24.222], [2.516, 10.192, 19.051], [0.073, 1.363, 20.932], [6.83, 2.362, 15.415], [7.924, 3.17, 18.981], [9.149, 3.265, 22.643], [4.223, 3.305, 20.591], [1.375, 1.523, 19.385], [7.74, 5.016, 23.126], [4.062, 10.298, 20.472], [9.152, 10.264, 22.642], [1.053, 5.017, 24.648], [2.856, 8.548, 17.174], [9.281, 10.296, 20.556], [1.053, 1.515, 24.654], [6.309, 8.518, 24.652], [6.626, 10.265, 22.834], [5.152, 3.266, 24.224], [7.808, 10.285, 18.909], [5.326, 5.056, 20.748], [6.628, 6.767, 22.84], [5.16, 10.264, 24.225], [1.376, 10.266, 22.838], [3.903, 10.263, 22.644], [0.082, 5.158, 20.735], [9.153, 6.768, 22.64], [2.885, 6.731, 18.903], [2.495, 8.517, 23.127], [2.489, 1.517, 23.127], [2.772, 1.564, 20.923], [5.492, 3.229, 19.013], [1.379, 6.768, 22.832], [0.427, 3.244, 19.031], [10.403, 3.265, 24.227], [0.01, 8.551, 20.328], [7.745, 8.516, 23.128], [1.06, 8.515, 24.65], [2.792, 8.449, 20.938], [7.124, 4.169, 15.582], [9.275, 9.944, 17.494], [2.247, 4.584, 12.178], [2.774, 5.069, 20.946], [9.393, 3.262, 20.532], [2.787, 0.253, 15.289], [2.811, 3.262, 17.18], [4.135, 3.32, 16.302], [4.215, 7.321, 17.433], [2.188, 2.342, 13.627], [2.981, 7.104, 12.267], [8.684, 6.838, 14.573], [4.294, 6.426, 16.155], [1.77, 4.606, 17.083], [10.288, 0.292, 18.786], [9.191, 0.513, 16.35], [0.157, 8.793, 17.346], [2.285, 1.56, 17.376], [6.406, 0.908, 14.604], [2.947, 3.414, 19.013], [10.04, 7.376, 13.805], [5.29, 8.649, 20.289], [9.528, 6.912, 16.713], [5.439, 6.607, 18.791], [7.951, 0.174, 14.114], [8.143, 8.534, 17.16]]}, "structure_after_r2SCAN": {"cell_angstrom": [10.5, 10.5, 30.0], "elements": "Si O Si O O O O O O Si O O Si O O O Si O O O Si O O O Si O O O O O Si O Si Si Si Si Si Si O O O O O Si Si O O O Si O O Si O Si Si O O Si O Si O O O O Si O O O O O Si O O Hf O O O O O O O O Hf Hf O Hf O O Hf O O O O O O O O O Hf Hf Hf Hf Hf Hf Hf O Hf O O O O O Hf Hf Hf Hf O O O Hf O O O Hf O O O Hf O O O O O Hf Hf O O O O Hf O Hf O O V V O O Lu O V O V O O O O O O O O O V O V O Lu O O O", "tags": "00101001100001000111111100000101000011100011011011010110011001000110111021122122111211212121211222121211122111121121221122221122221212211212122111111111111111111111111111", "positions_angstrom": [[4.132, 8.754, 6.048], [2.688, 8.373, 5.346], [9.359, 10.412, 13.276], [7.721, 10.191, 6.409], [0.237, 0.394, 14.033], [3.812, 10.216, 6.656], [1.936, 1.716, 6.166], [3.792, 3.526, 9.928], [5.1, 0.938, 13.193], [5.612, 3.394, 6.76], [0.353, 2.418, 8.256], [10.269, 0.332, 6.762], [8.254, 7.881, 8.583], [9.172, 2.966, 10.386], [8.756, 3.938, 8.018], [3.432, 5.638, 8.466], [9.342, 2.672, 8.85], [1.843, 2.242, 10.878], [4.604, 9.218, 11.935], [5.936, 3.508, 11.245], [4.068, 0.205, 12.114], [5.93, 5.51, 9.635], [7.98, 2.948, 12.729], [1.544, 6.229, 10.186], [0.407, 1.832, 6.718], [3.043, 1.366, 8.436], [9.001, 9.326, 8.566], [4.945, 4.82, 6.336], [0.233, 7.231, 5.668], [9.583, 8.852, 12.963], [9.237, 6.753, 6.106], [3.573, 7.855, 9.891], [8.638, 3.799, 6.392], [2.546, 6.866, 9.091], [3.883, 5.871, 6.911], [1.753, 7.31, 6.193], [1.76, 6.027, 11.798], [6.908, 4.113, 12.404], [4.156, 1.032, 10.739], [9.83, 2.774, 5.891], [2.514, 5.866, 6.016], [5.71, 3.415, 8.364], [0.03, 3.168, 12.55], [1.615, 3.05, 12.293], [7.04, 8.724, 6.19], [6.289, 4.482, 13.87], [0.302, 7.22, 15.027], [8.46, 1.379, 8.372], [5.333, 4.007, 9.803], [9.326, 0.835, 11.933], [4.424, 7.41, 6.936], [6.75, 6.377, 10.734], [5.634, 8.903, 5.386], [4.143, 7.775, 11.418], [9.264, 2.447, 11.899], [9.16, 6.843, 7.729], [8.917, 5.226, 5.678], [3.165, 2.034, 9.929], [7.819, 7.378, 10.047], [3.354, 1.25, 6.867], [6.888, 8.104, 7.712], [0.304, 6.291, 12.442], [7.098, 3.296, 6.095], [4.581, 2.198, 6.356], [8.854, 0.055, 7.522], [2.504, 0.006, 12.513], [8.5, 4.493, 15.754], [1.863, 7.658, 7.813], [7.594, 5.423, 11.736], [5.556, 7.015, 11.596], [1.844, 0.632, 13.864], [8.114, 7.74, 5.443], [8.69, 1.201, 24.313], [6.265, 1.283, 19.098], [4.956, 8.387, 17.124], [5.881, 1.199, 24.364], [8.691, 4.703, 24.311], [7.572, 8.138, 20.544], [0.951, 2.95, 22.552], [3.446, 8.2, 24.314], [4.932, 1.183, 20.651], [5.448, -0.086, 15.618], [1.14, 8.025, 18.665], [9.985, 9.948, 23.94], [6.141, 4.581, 16.777], [6.368, 4.567, 18.947], [3.441, 1.206, 24.309], [7.588, 4.788, 20.648], [7.318, 1.201, 22.84], [7.563, 1.099, 20.691], [3.482, 6.449, 22.355], [4.617, 0.177, 18.383], [8.697, 8.202, 24.314], [7.706, 6.288, 18.553], [-0.076, 6.272, 18.354], [3.438, 4.704, 24.315], [5.88, 4.699, 24.365], [3.476, 2.957, 22.354], [3.418, 10.046, 16.814], [4.735, 6.45, 23.94], [6.48, 8.009, 18.596], [2.07, 4.701, 22.838], [1.096, 4.653, 18.95], [8.991, 6.427, 20.189], [3.794, 6.493, 20.284], [6.201, 2.95, 22.551], [9.988, 6.45, 23.936], [2.173, 9.882, 18.768], [-0.291, 1.042, 20.672], [6.735, 2.197, 15.332], [7.559, 2.875, 18.695], [8.727, 2.949, 22.357], [3.83, 3.0, 20.317], [0.993, 1.188, 19.088], [7.318, 4.701, 22.84], [3.695, 10.013, 20.214], [8.73, 9.949, 22.356], [0.631, 4.701, 24.362], [2.476, 8.221, 16.91], [8.901, 9.996, 20.28], [0.631, 1.199, 24.368], [5.887, 8.202, 24.366], [6.204, 9.949, 22.548], [4.73, 2.951, 23.938], [7.429, 9.982, 18.629], [4.933, 4.761, 20.489], [6.206, 6.452, 22.554], [4.738, 9.949, 23.938], [0.954, 9.951, 22.552], [3.481, 9.947, 22.357], [-0.303, 4.843, 20.432], [8.731, 6.452, 22.354], [2.543, 6.4, 18.615], [2.073, 8.202, 22.84], [2.067, 1.201, 22.841], [2.384, 1.262, 20.63], [5.128, 2.933, 18.776], [0.957, 6.452, 22.546], [0.075, 2.916, 18.747], [9.981, 2.949, 23.94], [-0.392, 8.251, 20.051], [7.323, 8.201, 22.841], [0.638, 8.199, 24.363], [2.362, 8.114, 20.635], [6.952, 3.987, 15.463], [8.902, 9.623, 17.232], [2.238, 4.532, 12.203], [2.38, 4.743, 20.658], [9.033, 2.943, 20.247], [2.719, -0.022, 15.032], [2.443, 2.941, 16.88], [3.808, 3.024, 16.073], [3.83, 7.009, 17.172], [2.141, 2.237, 13.611], [2.953, 7.044, 12.263], [8.493, 6.679, 14.276], [3.942, 6.127, 15.886], [1.425, 4.317, 16.809], [9.877, 0.028, 18.521], [8.88, 0.175, 16.061], [-0.21, 8.534, 17.14], [1.931, 1.237, 17.085], [6.283, 0.75, 14.488], [2.604, 3.116, 18.705], [9.911, 7.24, 13.646], [4.88, 8.344, 20.025], [9.169, 6.589, 16.459], [5.08, 6.318, 18.518], [7.8, 0.065, 13.858], [7.759, 8.224, 16.9]]}, "run_times": ["melt and quench of 2 cells with the learned potential PET-MAD, 64 runs (170 atoms): 2,165 to 5,495 s each on 4 vCPUs (AMD EPYC, Intel Xeon).", "r²SCAN relaxation, 128 runs (170 atoms): 115 to 897 s each on 16 vCPUs (AMD EPYC, Intel Xeon).", "HSE06 single point, 4 runs (170 atoms): 672 to 1,406 s each on 16 vCPUs (AMD EPYC, Intel Xeon)."]}